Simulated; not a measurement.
{"formula": "HfZrTiNi3PdAs4", "space_group": "Pm", "property": "relaxed structure and formation energy", "method": {"name": "r²SCAN", "program": "dft", "known_error": "On compounds other than oxides and halides in our tests, it missed measured formation enthalpies by 0.06 eV per atom and volumes by 1.6% on average. Its competing phases and elements may have used any of our builds. Put on one zero, their energies agreed within 0.13 meV per atom in nine of ten, but about one magnetic run in fifty ended in another state."}, "notes": ["A learned potential took the relaxation's first steps, and DFT finished it. No distortion of lower symmetry was looked for, except any that an order of spins or orbitals brings, so the crystal may be unstable against one.", "The values with spin–orbit coupling rest on a further run, with no atom moved. All the others leave it out.", "The hull is built from a list of measured and predicted phases of these elements, in the same method. Most of those were relaxed by a learned potential and then loosely by DFT, which in a few left the potential's cell as it was.", "In our tests the cohesive energies of 22 transition metals missed by 0.4 eV per atom on average, and a compound carries its elements' errors in proportion.", "The states at the Fermi level are averaged over about 0.1 eV.", "A label such as Ni1 counts that element's sites, in the structure's order.", "The formation energy is relative to hcp Hf, ω-Zr (lower in r²SCAN than its usual form), ω-Ti (lower in r²SCAN than its usual form), ferromagnetic fcc Ni, fcc Pd (ferromagnetic in r²SCAN, unlike the real metal; the moments lower that metal by about 10 meV per Pd atom) and black As (not its usual form).", "Our list of phases has no other structure of this formula, so none was compared."], "values": {"formation_energy_eV_per_atom": -0.802, "energy_above_hull_meV_per_atom": 33, "cohesive_energy_eV_per_atom": 5.01, "band_gap_eV": 0.0, "states_at_fermi_level_per_eV_per_atom": 0.19, "unenhanced_sommerfeld_coefficient_mJ_per_K2_per_mol_of_atoms": 0.44, "density_g_per_cm3": 8.48, "volume_Å3_per_atom": 16.02, "magnetic_order": "none", "formation_energy_with_spin_orbit_eV_per_atom": -0.801, "band_gap_with_spin_orbit_eV": 0.0, "states_at_fermi_level_with_spin_orbit_per_eV_per_atom": 0.19, "dimensions_of_bonding": 3, "is_polar": true, "nearest_neighbours_Å": {"Ni–As": 2.33, "Pd–As": 2.47, "Zr–As": 2.6, "Ti–As": 2.65, "Hf–As": 2.68}, "neighbours": {"Hf": "5 As (1 at 2.68, 2 at 2.69 and 2 at 2.77 Å), 5 Ni (1 at 2.75, 2 at 2.78 and 2 at 2.96 Å), 1 Pd at 3.06 Å and 2 Ti at 3.33 Å [1 more As at 3.37 Å]", "Zr": "5 As (1 at 2.60, 2 at 2.71 and 2 at 2.79 Å), 4 Ni (1 at 2.84, 2 at 3.03 and 1 at 3.06 Å), 2 Pd at 2.96 Å and 2 Ti at 3.33 and 3.42 Å", "Ti": "5 As (2 at 2.65, 2 at 2.76 and 1 at 2.77 Å), 4 Ni (1 at 2.71, 2 at 2.86 and 1 at 2.99 Å), 2 Pd at 2.95 Å, 2 Zr at 3.33 and 3.42 Å and 2 Hf at 3.33 Å", "Ni1": "4 As (1 at 2.37, 1 at 2.38 and 2 at 2.46 Å), 2 Ni at 2.62 Å, 1 Hf at 2.75 Å, 2 Ti at 2.86 Å and 2 Zr at 3.03 Å [NiAs₄ tetrahedron, angles 100 to 115°]", "Ni2": "4 As (1 at 2.35, 2 at 2.40 and 1 at 2.61 Å), 2 Pd at 2.80 Å, 1 Zr at 2.84 Å, 2 Hf at 2.96 Å and 1 Ti at 2.99 Å", "Ni3": "4 As (2 at 2.33, 1 at 2.41 and 1 at 2.46 Å), 2 Ni at 2.62 Å, 1 Ti at 2.71 Å, 2 Hf at 2.78 Å and 1 Zr at 3.06 Å [NiAs₄ tetrahedron, angles 102 to 115°]", "Pd": "4 As (2 at 2.47, 1 at 2.57 and 1 at 2.63 Å), 2 Ni at 2.80 Å, 2 Ti at 2.95 Å, 2 Zr at 2.96 Å and 1 Hf at 3.06 Å [PdAs₄ tetrahedron, angles 95 to 119°]", "As1": "3 Ni (1 at 2.37 and 2 at 2.40 Å), 1 Pd at 2.63 Å, 2 Ti at 2.65 Å, 1 Hf at 2.68 Å and 2 Zr at 2.79 Å", "As2": "3 Ni (2 at 2.33 and 1 at 2.38 Å), 1 Pd at 2.57 Å, 2 Zr at 2.71 Å and 2 Ti at 2.76 Å", "As3": "4 Ni (1 at 2.35 and 3 at 2.46 Å), 1 Zr at 2.60 Å and 2 Hf at 2.77 Å", "As4": "2 Ni at 2.41 and 2.61 Å, 2 Pd at 2.47 Å, 2 Hf at 2.69 Å and 1 Ti at 2.77 Å"}, "shortest_distances_of_other_pairs_Å": {"Hf–Hf": 3.81, "Zr–Zr": 3.81, "Ti–Ti": 3.81, "Pd–Pd": 3.81}, "lowest_mixture_of_other_formulas": [{"formula": "Ti3Ni4As4", "space_group": "Pm", "share_of_atoms": 0.333, "formation_energy_eV_per_atom": -0.76, "structure_is_from": "OQMD"}, {"formula": "Zr2Ni3As3", "space_group": "Pnma", "share_of_atoms": 0.327, "formation_energy_eV_per_atom": -0.861, "structure_is_from": "OQMD"}, {"formula": "Hf3Pd4As4", "space_group": "Pm", "share_of_atoms": 0.191, "formation_energy_eV_per_atom": -0.847, "structure_is_from": "OQMD"}, {"formula": "Hf3Ni3As4", "space_group": "I-43d", "share_of_atoms": 0.096, "formation_energy_eV_per_atom": -0.851, "structure_is_from": "Alexandria"}, {"formula": "HfPd3", "space_group": "P6_3/mmc", "share_of_atoms": 0.029, "formation_energy_eV_per_atom": -0.881, "structure_is_from": "the Materials Project"}, {"formula": "HfZr3As4", "space_group": "P3m1", "share_of_atoms": 0.024, "formation_energy_eV_per_atom": -1.288, "structure_is_from": "OQMD"}], "energy_above_that_mixture_meV_per_atom": 33}, "structure": {"cell": {"a": 6.426, "b": 3.807, "c": 7.204, "beta": 91.31}, "sites": [["Hf", "1a", 0, 0, 0], ["Zr", "1b", 0.4521, 0.5, 0.5198], ["Ti", "1b", 0.941, 0.5, 0.3751], ["Ni", "1a", 0.1117, 0, 0.6338], ["Ni", "1b", 0.3192, 0.5, 0.1404], ["Ni", "1b", 0.8624, 0.5, 0.7436], ["Pd", "1a", 0.6181, 0, 0.2455], ["As", "1a", 0.2195, 0, 0.3216], ["As", "1a", 0.7436, 0, 0.5867], ["As", "1b", 0.2367, 0.5, 0.8215], ["As", "1b", 0.7091, 0.5, 0.0456]], "relaxed_in": "r²SCAN", "before_relaxation": {"source": "a calculated one from the Open Quantum Materials Database", "space_group": "Pm", "cell": {"a": 6.407, "b": 3.828, "c": 7.291, "beta": 90.94}, "sites": [["Hf", "1a", 0, 0, 0], ["Zr", "1b", 0.4495, 0.5, 0.5159], ["Ti", "1b", 0.9387, 0.5, 0.3739], ["Ni", "1a", 0.1121, 0, 0.6334], ["Ni", "1b", 0.3194, 0.5, 0.1375], ["Ni", "1b", 0.8612, 0.5, 0.7434], ["Pd", "1a", 0.6202, 0, 0.2458], ["As", "1a", 0.2171, 0, 0.3203], ["As", "1a", 0.7401, 0, 0.5884], ["As", "1b", 0.2398, 0.5, 0.8208], ["As", "1b", 0.7046, 0.5, 0.0434]]}}, "notes_on_the_results": {"notes": ["Through its 5 As, Hf shares edges with 2 Hf, 2 Ti, 5 Ni and 1 Pd, and corners with 4 Zr, 5 Ni and 3 Pd. Through its 5 As, Zr shares edges with 2 Zr, 2 Ti, 4 Ni and 2 Pd, and corners with 4 Hf, 4 Ti and 8 Ni. Through its 5 As, Ti shares edges with 2 Hf, 2 Zr, 2 Ti, 4 Ni and 2 Pd, and corners with 4 Zr, 6 Ni and 2 Pd. Through its 4 As, Ni1 shares edges with 1 Hf, 2 Zr, 2 Ti and 2 Ni, and corners with 3 Hf, 2 Zr, 6 Ni (Ni–As–Ni 101 to 127°) and 2 Pd. Through its 4 As, Ni2 shares edges with 2 Hf, 1 Zr, 1 Ti and 2 Pd, and corners with 2 Hf, 3 Zr, 3 Ti and 8 Ni (Ni–As–Ni 105 to 131°). Through its 4 As, Ni3 shares edges with 2 Hf, 1 Zr, 1 Ti and 2 Ni, and corners with 3 Zr, 3 Ti, 4 Ni (Ni–As–Ni 109 to 131°) and 4 Pd. Through its 4 As, Pd shares edges with 1 Hf, 2 Zr, 2 Ti and 2 Ni, and corners with 3 Hf, 2 Ti, 6 Ni and 2 Pd (Pd–As–Pd 101°).", "No lower state came from starting with parallel or opposed spins.", "It has no gap, as the valence and conduction bands overlap, by at least 0.33 eV.", "With spin–orbit coupling it has no gap, as the valence and conduction bands overlap by at least 0.31 eV. Without it there is none, as they overlap by at least 0.33 eV. The two overlaps come from different k-points, so a change in them needn't all be the coupling's."]}, "run_times": {"relaxation_and_ground_state": ["The learned potential PET-OMat, first guess at the structure, which DFT may not use (11 atoms): 7 s on 4 vCPUs (AMD EPYC).", "r²SCAN single point, 4 runs (11 atoms): from 46 s (192 k-points, light settings) to 66 s (48 k-points, spin-polarised) on 4 vCPUs, summing to 3.5 min.", "r²SCAN single point, 8 runs: from 13 s (11 atoms, 192 k-points, spin-polarised, light settings) to 86 s (22 atoms, 96 k-points, spin-polarised, light settings) on 16 vCPUs (Intel Xeon), summing to 6.6 min.", "r²SCAN relaxation (11 atoms, 210 k-points, 6 steps): 30 s on 16 vCPUs (Intel Xeon).", "r²SCAN single point with band energies, 2 runs (11 atoms, 240 k-points): 81 s (bands at 361 k-points) and 3.1 min (bands at 1,165 k-points) on 16 vCPUs (Intel Xeon).", "r²SCAN single point with band energies (11 atoms, 240 k-points, bands at 25 k-points): 82 s on 4 vCPUs (AMD EPYC).", "r²SCAN single point with density of states (11 atoms, 96 k-points, 768-point k-mesh for the density of states): 38 s on 16 vCPUs (Intel Xeon).", "r²SCAN+SOC single point with density of states (11 atoms, 96 k-points, 768-point k-mesh for the density of states): 3.4 min on 16 vCPUs (Intel Xeon).", "r²SCAN+SOC single point with band energies (11 atoms, 96 k-points, bands at 15 k-points): 35 s on 16 vCPUs (Intel Xeon).", "Together these used 4.6 vCPU-hours."]}}